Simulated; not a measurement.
{"material": "Hf0.5Zr0.5O2 with Si on 6.25% of the cation sites, as a (111) film at 0% biaxial strain", "wanted": "its permittivity, stiffness and piezoelectric constants", "series": ["Fluorite oxides with 2 Si on cation sites, in a cell of 32 formula units, as a (111) film at 0% strain: the host changes", "Hf0.5Zr0.5O2 with 2 X on cation sites, in a cell of 32 formula units, as a (111) film at 0% strain: the element X changes", "Hf0.5Zr0.5O2 with n Si on cation sites, in a cell of 32 formula units, as a (111) film at 0% strain: the number n changes", "Hf0.5Zr0.5O2 with 2 Si on cation sites, in a cell of 32 formula units, as a (111) film: the strain changes"], "method": "Plane-wave PAW DFT in our DFT code, at 0 K, in a neutral periodic cell of 32 formula units, Hf15Zr15Si2O64, with a smooth cutoff centred at 570 eV (510 in HSE06). Structures were searched with the learned potential PET-MAD, and relaxed on the forces of r²SCAN+rVV10. The cations are in one fixed quasi-random arrangement. The search for the tetragonal phase leans against forms in which Hf and Zr lose their eighth bond, so such a form can lie lower. The film is a bulk cell with no surfaces, whose plane is held at this strain from the same composition's stress-free polar phase (positive is tensile). It can stretch and shear out of that plane. The other phases are clamped to that plane, each in the lowest of the orientations that fit it best. One that wasn't found may last in an orientation that fits less well. Values in r²SCAN, PBEsol and LDA are each relaxed again in that functional, on its own lattice. Gaps are between the last filled and the first empty level on four k-points that include Γ, after a search for lower electronic states, and HSE06's are on the r²SCAN+rVV10 structures. Optical permittivities and Born charges are by perturbation theory, on k-points that our DFT code refines. The ions' harmonic response, the stiffness and the Berry phases are by finite differences on the k-point (¼, ¼, ¼).", "definitions": "Permittivities are relative and at fixed strain, stiffnesses are at fixed field, and piezoelectric constants are the proper ones. All are those of one domain, with no part from moving walls, hopping defects or a change of phase. Axes 1, 2 and 3 are x, y and z, which lie along or near each cell's a, b and c. In the polar phase a is the long axis, and c points along the polarisation as counted from the fluorite structure. The tetragonal phase has a cell like the fluorite's, and its fourfold axis is that of its largest shift, which is usually a. d33f is along the normal of the film, with the plane across it clamped. A mean is a third of the trace. Stiffnesses are the slopes of the stress in the strained state, and C13 is that of σ3. The effective polar frequency is that at which one vibration with all the Born charges' strength would give the ions' part of the permittivity. The shifts are means along axis 3, for a field or a strain along it, and linearity is tested only there. Coordinations are Hoppe's effective ones.", "known_errors": ["Mean errors of r²SCAN+rVV10 against measurements at room temperature, with marks that were set beforehand: monoclinic and polar fluorites' static permittivity, 17% on 4 values (mark 25%); bulk yttria-stabilised zirconia's static permittivity, 21% on 4 values (mark 20%) and 44% on 1 change with doping, which misses; doped tetragonal and cubic films' static permittivity, 41% on 6 values (mark 25%), which misses; yttria-stabilised zirconia's optical permittivity, 9% on 1 value (mark 10%).", "For HfO2 and its alloys alone, the sizes were off by these amounts: static permittivity −31 to +145% (8 values).", "For ZrO2 and its alloys alone, the sizes were off by these amounts: static permittivity −11 to +27% (6 values); optical permittivity +9% (1 value).", "Laboratories differ by up to about half on these permittivities. Stiffnesses, piezoelectric constants, strained films and uncompensated vacancies weren't checked against measurements.", "Against denser k-meshes, in one or two doped cells, the semilocal permittivities, stiffnesses and e33 moved by 0.2% at most, and the shears' e by under 2%, but the one k-point splits tetragonal HfO2's two equal principal values by up to 6%.", "In 16 polar cells VASP, along our DFT code's patterns of shifts, differed on average by 2.9% in the ions' part of ε33, 3.7% in e33 and 0.6% in C33.", "In 3 doped hafnias, the standard deviation between two or three quasi-random arrangements was 0 to 2% in the monoclinic phase's mean static permittivity, 1 to 5% in the polar one's, 18 to 39% in the tetragonal one's and 7 to 43% in e33.", "In 5 doped zirconias, the standard deviation between two or three quasi-random arrangements was 0 to 1% in the monoclinic phase's mean static permittivity, 1 to 10% in the polar one's, 2 to 7% in the tetragonal one's and 3 to 32% in e33."], "doubts": ["Some of these results are doubtful; see the notes after them."], "phases": {"polar orthorhombic (Pca2₁)": {"mean_static_permittivity": {"r²SCAN+rVV10": 24.7, "r²SCAN": 25.7, "PBEsol": 25.9, "LDA": 24.7}, "static_permittivity_normal_to_the_film": {"r²SCAN+rVV10": 25.2, "r²SCAN": 26.1, "PBEsol": 26.6, "LDA": 25.7}, "static_permittivity_11_22_33": {"r²SCAN+rVV10": [18.8, 27.1, 28.2], "r²SCAN": [19.3, 28.7, 29.2], "PBEsol": [19.8, 28.7, 29.0], "LDA": [18.9, 27.4, 27.8]}, "mean_optical_permittivity": {"r²SCAN+rVV10": 4.77, "r²SCAN": 4.74, "PBEsol": 5.2, "LDA": 5.21}, "e33_C_per_m2": {"r²SCAN+rVV10": -1.67, "r²SCAN": -1.72, "PBEsol": -1.61, "LDA": -1.62}, "e31_C_per_m2": {"r²SCAN+rVV10": -1.89, "r²SCAN": -2.34, "PBEsol": -1.85, "LDA": -1.38}, "e32_C_per_m2": {"r²SCAN+rVV10": -1.47, "r²SCAN": -1.5, "PBEsol": -1.5, "LDA": -1.45}, "e15_C_per_m2": {"r²SCAN+rVV10": -0.39, "r²SCAN": -0.56, "PBEsol": -0.36, "LDA": -0.15}, "e24_C_per_m2": {"r²SCAN+rVV10": 0.77, "r²SCAN": 0.66, "PBEsol": 0.84, "LDA": 1.15}, "d33f_pm_per_V": {"r²SCAN+rVV10": -3.95, "r²SCAN": -6.59, "PBEsol": -3.66, "LDA": -1.89}, "C11_C22_C33_GPa": {"r²SCAN+rVV10": [313, 381, 386], "r²SCAN": [276, 371, 376], "PBEsol": [303, 358, 367], "LDA": [338, 357, 373]}, "C23_C13_C12_GPa": {"r²SCAN+rVV10": [131, 97, 121], "r²SCAN": [125, 77, 106], "PBEsol": [123, 96, 116], "LDA": [116, 107, 122]}, "C44_C55_C66_GPa": {"r²SCAN+rVV10": [81, 31, 96], "r²SCAN": [80, 1, 89], "PBEsol": [74, 31, 92], "LDA": [69, 40, 100]}, "gap_eV": {"r²SCAN+rVV10": 4.47, "r²SCAN": 4.5, "PBEsol": 3.95, "LDA": 3.94, "HSE06": 5.62}, "lattice_constants_A": {"r²SCAN+rVV10": [5.276, 5.029, 5.039], "r²SCAN": [5.298, 5.042, 5.055], "PBEsol": [5.268, 5.022, 5.031], "LDA": [5.216, 4.981, 4.987]}, "what_explains_them_in_r²SCAN+rVV10": {"angles_deg": [90.0, 90.2, 90.1], "volume_per_cation_site_A3": 33.43, "density_g_per_cm3": 7.957, "by_element": {"Si": {"coordination": 4.9, "bond_A": 1.737, "bader_charge_e": 3.3, "mean_born_charge_e": 4.15, "shift_against_O_pm_per_MV_per_cm": 0.44, "shift_against_O_pm_per_percent_of_strain": 0.47}, "Hf": {"coordination": 6.4, "bond_A": 2.116, "bader_charge_e": 2.73, "mean_born_charge_e": 5.23, "shift_against_O_pm_per_MV_per_cm": 1.07, "shift_against_O_pm_per_percent_of_strain": -1.28}, "Zr": {"coordination": 6.5, "bond_A": 2.132, "bader_charge_e": 2.69, "mean_born_charge_e": 5.29, "shift_against_O_pm_per_MV_per_cm": 0.96, "shift_against_O_pm_per_percent_of_strain": -1.18}, "O": {"coordination": 3.1, "bond_A": 2.078, "bader_charge_e": -1.37, "mean_born_charge_e": -2.59}}, "mean_stress_in_the_plane_GPa": -0.7, "anions'_mean_polar_shift_A": 0.221, "effective_polar_frequency_per_cm": 294, "ions'_part_of_the_permittivity_33": {"linear": 23.4, "between fields of ±1 MV/cm": 23.5}, "with_the_ions_clamped": {"e33_C_per_m2": 0.53, "C33_GPa": 460}, "ions'_part_of_e33_C_per_m2": {"linear": -2.19, "between strains of ±0.5%": -2.2}}}, "tetragonal (P4₂/nmc)": {"orientation": "It has its fourfold axis at about 55° to the film's normal.", "mean_static_permittivity": {"r²SCAN+rVV10": 34.8, "r²SCAN": 37.7, "PBEsol": 34.9, "LDA": 32.4}, "static_permittivity_normal_to_the_film": {"r²SCAN+rVV10": 35.2, "r²SCAN": 37.0, "PBEsol": 35.7, "LDA": 33.4}, "static_permittivity's_principal_values": {"r²SCAN+rVV10": [18.7, 42.2, 43.4], "r²SCAN": [18.8, 44.1, 50.1], "PBEsol": [19.5, 41.5, 43.8], "LDA": [19.3, 37.1, 40.8]}, "mean_optical_permittivity": {"r²SCAN+rVV10": 4.78, "r²SCAN": 4.76, "PBEsol": 5.2, "LDA": 5.21}, "gap_eV": {"r²SCAN+rVV10": 4.57, "r²SCAN": 4.56, "PBEsol": 4.03, "LDA": 4.05, "HSE06": 5.73}, "lattice_constants_A": {"r²SCAN+rVV10": [5.247, 5.04, 5.068], "r²SCAN": [5.269, 5.052, 5.08], "PBEsol": [5.232, 5.037, 5.062], "LDA": [5.173, 4.997, 5.022]}, "share_of_Hf_and_Zr_with_eight_bonds_of_those_that_vacancies_allow": {"r²SCAN+rVV10": 0.57, "r²SCAN": 0.53, "PBEsol": 0.53, "LDA": 0.57}, "what_explains_them_in_r²SCAN+rVV10": {"angles_deg": [89.5, 90.3, 90.3], "volume_per_cation_site_A3": 33.5, "density_g_per_cm3": 7.939, "by_element": {"Si": {"coordination": 4.0, "bond_A": 1.674, "bader_charge_e": 3.31, "mean_born_charge_e": 3.89, "shift_against_O_pm_per_MV_per_cm": 1.22}, "Hf": {"coordination": 6.2, "bond_A": 2.113, "bader_charge_e": 2.73, "mean_born_charge_e": 5.23, "shift_against_O_pm_per_MV_per_cm": 1.66}, "Zr": {"coordination": 6.5, "bond_A": 2.142, "bader_charge_e": 2.7, "mean_born_charge_e": 5.33, "shift_against_O_pm_per_MV_per_cm": 1.64}, "O": {"coordination": 2.9, "bond_A": 2.07, "bader_charge_e": -1.38, "mean_born_charge_e": -2.6}}, "mean_stress_in_the_plane_GPa": 1.6, "anions'_mean_tetragonal_shift_along_a_b_c_A": [0.34, 0.0, 0.06], "effective_polar_frequency_per_cm": 239, "ions'_part_of_the_permittivity_33": {"linear": 38.4, "between fields of ±1 MV/cm": 38.8}}}, "monoclinic (P2₁/c)": {"not_found": "It relaxed to a structure nearer to the Pbcn phase. It ended 0.34 Å rms from the pure Pbcn phase, with 0 atoms over 0.7 Å from its sites, and 47% of the way to the monoclinic phase."}}, "r²SCAN+rVV10_structure_of_the_polar_phase": {"cell_A": [[10.553, 0.012, -0.006], [-0.036, 10.058, -0.006], [-0.036, 0.012, 10.078]], "fractional_positions": {"Si": "0.9495 0.0416 0.0219; 0.7844 0.5044 0.7361", "Hf": "0.9874 0.9861 0.4942; 0.0198 0.7625 0.2376; 0.9915 0.4947 0.5049; 0.0122 0.2327 0.7354; 0.7388 0.7565 0.4974; 0.7416 0.2678 0.5207; 0.5147 0.7446 0.7460; 0.5218 0.7547 0.2464; 0.4719 0.4884 0.0049; 0.4848 0.4969 0.5006; 0.5123 0.2524 0.7511; 0.2736 0.9912 0.2469; 0.2361 0.7559 0.9968; 0.2346 0.7591 0.4972; 0.2259 0.2485 0.9970", "Zr": "0.0161 0.7639 0.7558; 0.9779 0.4917 0.9896; 0.0156 0.2596 0.2555; 0.7636 0.9862 0.7552; 0.7619 0.9991 0.2507; 0.7332 0.7393 0.9832; 0.7728 0.4931 0.2598; 0.7228 0.2738 0.0006; 0.4961 0.9922 0.9984; 0.4887 0.9893 0.5030; 0.5200 0.2612 0.2615; 0.2660 0.9817 0.7579; 0.2583 0.4904 0.7453; 0.2625 0.4891 0.2505; 0.2438 0.2513 0.4982", "O": "0.8561 0.8434 0.8632; 0.8866 0.8587 0.6157; 0.8638 0.8563 0.3626; 0.9254 0.9030 0.1086; 0.9213 0.5896 0.8097; 0.8149 0.5895 0.5834; 0.9346 0.5980 0.3349; 0.8258 0.6060 0.0904; 0.8148 0.3973 0.8732; 0.8926 0.3736 0.6423; 0.8707 0.3559 0.3856; 0.8852 0.3602 0.1237; 0.9321 0.0862 0.8628; 0.8447 0.1150 0.6110; 0.9298 0.0959 0.3325; 0.8189 0.1105 0.0814; 0.6113 0.8760 0.8681; 0.6416 0.8928 0.6208; 0.6158 0.8931 0.3706; 0.6582 0.8805 0.1183; 0.6839 0.6245 0.8090; 0.5688 0.6630 0.5649; 0.6835 0.6561 0.3252; 0.5656 0.6534 0.0668; 0.5748 0.3610 0.9000; 0.6590 0.4019 0.6581; 0.6217 0.3942 0.3951; 0.6328 0.4003 0.1385; 0.6761 0.1430 0.8407; 0.5821 0.1584 0.5824; 0.6871 0.1589 0.3437; 0.5760 0.1469 0.0982; 0.3695 0.8467 0.8761; 0.3876 0.8514 0.6262; 0.3678 0.8549 0.3750; 0.4062 0.8646 0.1264; 0.4273 0.5863 0.8229; 0.3194 0.5922 0.5717; 0.4349 0.5902 0.3213; 0.3141 0.5905 0.0777; 0.3380 0.3588 0.8762; 0.3951 0.3578 0.6255; 0.3683 0.3601 0.3778; 0.3833 0.3486 0.1279; 0.4301 0.0898 0.8276; 0.3270 0.0904 0.5790; 0.4328 0.0961 0.3330; 0.3189 0.0876 0.0682; 0.1223 0.8858 0.8775; 0.1360 0.8921 0.6245; 0.1154 0.8937 0.3756; 0.1659 0.8656 0.1415; 0.1694 0.6415 0.8330; 0.0744 0.6554 0.5806; 0.1796 0.6557 0.3264; 0.0645 0.6533 0.0703; 0.0822 0.3672 0.8731; 0.1387 0.3807 0.6237; 0.1165 0.3937 0.3765; 0.1339 0.3837 0.1219; 0.1786 0.1508 0.8168; 0.0777 0.1495 0.5651; 0.1853 0.1587 0.3179; 0.0632 0.1358 0.0791"}}, "notes_on_the_results": {"doubts": ["In every method the tetragonal cell has distorted with the cell's own period, and only 53 to 57% of the Hf and Zr that could have eight bonds keep them. That can halve its permittivity."]}, "run_times": ["one phase's search with PET-MAD, and its r²SCAN+rVV10 relaxations in our DFT code, 3 runs (96 atoms): 593 to 823 s each on 4 vCPUs (AMD EPYC).", "one phase's search with PET-MAD, and its r²SCAN+rVV10 relaxations in our DFT code, 3 runs (96 atoms): 344 to 672 s each on 8 vCPUs (AMD EPYC).", "one phase's r²SCAN+rVV10 relaxations in our DFT code as a clamped film, with starts and steps from PET-MAD, 3 runs (96 atoms): 442 to 1,639 s each on 8 vCPUs (Intel Xeon).", "r²SCAN+rVV10 relaxations and responses to fields and strains, for 2 phases, in our DFT code (96 atoms): 4,444 s on 16 vCPUs (AMD EPYC 9755).", "the phases relaxed again in r²SCAN, in our DFT code, with steps from PET-MAD (96 atoms): 592 s on 8 vCPUs (Intel Xeon).", "r²SCAN relaxations and responses to fields and strains, for 2 phases, in our DFT code (96 atoms): 3,601 s on 16 vCPUs (Intel Xeon).", "the phases relaxed again in PBEsol, in our DFT code, with steps from PET-MAD (96 atoms): 269 s on 8 vCPUs (Intel Xeon).", "PBEsol relaxations and responses to fields and strains, for 2 phases, in our DFT code (96 atoms): 1,345 s on 16 vCPUs (Intel Xeon).", "the phases relaxed again in LDA, in our DFT code, with steps from PET-MAD (96 atoms): 433 s on 8 vCPUs (Intel Xeon).", "LDA relaxations and responses to fields and strains, for 2 phases, in our DFT code (96 atoms): 2,411 s on 16 vCPUs (Intel Xeon).", "HSE06 single points in our DFT code, with a search for lower electronic states (96 atoms): 704 s on 16 vCPUs (AMD EPYC)."]}